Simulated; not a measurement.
{"formula": "V5WAl2", "space_group": "Pbam", "property": "Bader charges", "method": {"name": "r²SCAN, with Bader's analysis of the density", "program": "our DFT code", "known_error": "In our tests on over 100 crystals, our DFT code's and VASP's mean charges of an element differed by 0.01 e in the median, and by about 0.3 e at most, in perchlorates, where our DFT code's match a calculation with all the electrons."}, "notes": ["Sites are numbered by element in the order of the structure's list, and are given only where an element's atoms differ by 0.05 e or more.", "A Bader charge is not an oxidation state: in a salt it's usually smaller, and in an alloy it also counts how the atoms share the space.", "Our own script averages the atoms' charges, and gives any maximum of the density on a bond between two like atoms of a non-metal or metalloid to those atoms.", "Electrons between the atoms, as in an electride, count as an atom's unless the density has a maximum there.", "The values leave out spin–orbit coupling.", "The remaining notes are on the crystal's structure and ground state.", "r²SCAN can give a metal moments that are too large, or that the real one lacks, and can choose the wrong order."], "caution": "The crystal's structure or ground state is in some doubt; see the notes after the results.", "structure": {"cell": {"a": 5.214, "b": 10.238, "c": 4.193}, "sites": [["V", "2a", 0, 0, 0], ["V", "4g", 0.1071, 0.2467, 0], ["V", "4h", 0.1789, 0.633, 0.5], ["W", "2c", 0, 0.5, 0], ["Al", "4h", 0.1841, 0.884, 0.5]], "relaxed_in": "r²SCAN", "starting_structure": "a calculated one from the Alexandria database"}, "values": {"mean_charges_e": {"V": 0.28, "W": -1.5, "Al": 0.04}, "charges_of_unlike_sites_e": {"V1": 0.19, "V2": 0.35, "V3": 0.26}, "mean_basin_volumes_Å3": {"V": 12.7, "W": 22.1, "Al": 13.2}}, "ground_state": {"method": "r²SCAN", "program": "our DFT code", "energy_above_hull_meV_per_atom": 89, "magnetic_order": "ferromagnetic", "kind_of_order_is_decided_in_this_method": false}, "notes_on_the_results": {"notes": ["The remaining notes are on the crystal's structure and ground state.", "The magnetic order is undecided, since the lowest states are too close to rank with confidence."]}, "run_times": {"this_property": ["Our DFT code, r²SCAN single point with Bader charges (16 atoms, 384 k-points, spin-polarised): 2.1 min on 16 vCPUs (Intel Xeon)."]}}